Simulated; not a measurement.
{"title": "the first reaction of Cl• near the Ge–Si dimer bond of (*Ge)₂(*SiCl)GeCl, on Si₀.₅Ge₀.₅(100)-(2×1), with one Cl on each dimer atom, at site 3", "sort": "an etchant's first reaction at a bond", "process": "chemical etching, by neutral molecules or atoms in a vacuum, with no ions, light or solvent", "equation": "the surface + Cl(g) → Cl (on the site's own Ge52), with none of the surface's bonds parted, though Ge45–Ge52 is stretched to 3.0 Å", "notation": "A star marks an atom that is bound to the rest of the solid, a dot a dangling bond, and (g) one molecule or atom in the gas.", "surface": "Si₀.₅Ge₀.₅(100)-(2×1), with one Cl on each dimer atom.", "molecules": ["Cl, chlorine atom"], "method": {"slab": "The slab was cut from the bulk crystal, with 7 atomic layers and an H-capped back. The lowest 2 layers and their H are held. For this record DFT relaxed all but the 32 held atoms of the slab's 80 (Ge₂₈Si₂₈H₁₆Cl₈), in a periodic cell of 11.07 by 11.07 Å at 90° (1.22 nm²) that is 27.5 Å high.", "dft": "Plane-wave PAW DFT, with a cutoff of 510 eV (around which the plane waves fade out), a 2×2 mesh of k-points shifted from Γ by 0.5 and 0.5 of a step, Gaussian smearing of 0.01 eV and a dipole correction. Each gas is one molecule in a box, at the same cutoff. Structures were converged on r²SCAN+rVV10's own forces, to 0.03 eV/Å unless a doubt says otherwise, by our optimiser, in which a learned potential only chooses the next point. Each energy is then a single point with a search for lower electronic states, magnetic ones included. The values in HSE06-D3(BJ), rev-vdW-DF2 and RPBE are such single points on r²SCAN+rVV10's structures, and not those methods' own minima or saddles. RPBE has no dispersion term, so can put a state that dispersion binds, as it does a large adsorbed molecule, far too high.", "search": "Paths were searched with the potential PET-MAD (PET-MAD-S 1.6, learned from r²SCAN without spin), with D3(BJ) added. From 2 choices of reacting atoms it relaxed 95 poses with the bonds half made, tried to climb from 2 of them to saddles, and drove the bonds from 10 other starts, and found 6 paths, repeats included. The choices were of these sorts: at the reacting atom; at its neighbour. 3 of the lowest paths were then tried in DFT. The record gives one that runs downhill from the gas if there is one, and otherwise the lowest, preferring those without side reactions. Each saddle has a negative curvature in DFT, and was followed down on both sides. A lower path, or another reaction altogether, may exist. Any barrier between the gas and the path's start wasn't searched for in DFT. Beside those counts, a second search from 22 new starts, with another learned potential, offered DFT one further path. Paths that begin after some other reaction were refused. That was so for 4 of the first search's tries, so another reaction may come first. DFT also relaxed an adsorbed form that an earlier search had met on this surface, for this step or another. That gave the adsorbed complex.", "clusters": "A value “on a cluster” is the slab's in HSE06-D3(BJ), plus the named method's less HSE06-D3(BJ)'s on H14Cl3Ge6Si3, which is cut from each structure around the reacting atoms, with H on its 14 cut bonds. A gas is its own cluster. Those runs are the DFT code's, all-electron and scalar-relativistic, with the functionals in x2c-TZVPPall with added diffuse functions, and with no counterpoise correction. Whatever the cluster leaves out, such as most of a molecule's binding by dispersion, stays the hybrid's.", "zero_point_terms": "They are harmonic, from the vibrations of 7 atoms at and around the reacting bonds, with all the others held.", "warnings": "The optimiser's points go through the program's interface for dynamics, which can warn of a trajectory's energy whenever the search jumps to an unrelated structure. A real change of electronic state at a given structure shows against its single point, and is then listed as a doubt."}, "known_errors": ["For five abstractions of H from silanes and germane by H or Br atoms in the gas, whose measured activation energies are 0.03 to 0.22 eV, r²SCAN+rVV10 and HSE06-D3(BJ) gave no barrier, and CCSD(T) on r²SCAN+rVV10's paths was 67% too low, so all missed our mark. The highest step of one atom's removal didn't predict the measured activation energies of eight whole etches of Si and SiO₂, and missed our mark. Three of those, all by halogens or their atoms, had a stage for which no path to a stable product was found, and the other five were off by 0.8 eV on average (about 80%).", "In a random 44 steps with a whole barrier, a harder search from another seed moved that by a mean 0.04 eV (3%), and lowered no highest saddle by over 0.05 eV, but in two it found only a barrier 0.3 or 0.5 eV (5 or 48%) higher. Of eight with a partial or stray path, it lowered one by 1.05 eV (75% of those barriers' mean). Of 11 with no barrier, it gave a saddle in one. ", "Energies are electronic ones, extrapolated to no smearing, with no zero-point, thermal or entropy terms and no spin–orbit coupling. They hold for this slab and coverage, and the slab's size wasn't varied for this case.", "Only this bond was searched, so the etchant may react more easily at another. "], "doubts": ["Semilocal DFT spreads an unpaired electron too widely, which usually lowers a radical's barriers, and can remove them.", "Spin–orbit coupling is left out. It lowers a free halogen atom more than a bound one, so energies from the gas are too low, slightly for Cl and most for I.", "The alloy is one random arrangement, with each layer half Ge and every dimer Si–Ge, whereas Ge gathers at a real face.", "Some of these results are doubtful; see the notes after them."], "reacting_bonds": {"mechanism_searched": "A search for the cleavage of just this bond found no path from the whole etchant and surface. So this one asked only for the radical's binding to either of its atoms, and the equation tells what followed.", "how_the_search_began": "at the reacting atom", "bonds_to_form": ["Ge52–Cl81"]}, "outcome": "One saddle was found on the path. The etchant first binds elsewhere (Si51–Cl81), so the path starts from there.", "values": [{"quantity": "barrier, from where the etchant first binds", "definition": "The energy of the saddle less that of the path's start.", "eV": {"r²SCAN+rVV10": 0.3, "HSE06-D3(BJ)": 0.36, "rev-vdW-DF2": 0.22, "RPBE": 0.22, "ωB97M-V on a cluster": null}, "agreement": "The slab's 3 methods with dispersion span 0.14 eV, or 47% of r²SCAN+rVV10's value.", "zero_point_term_to_add_eV": {"r²SCAN+rVV10": -0.02}}, {"quantity": "saddle's energy from the gas", "definition": "The energy of the saddle less that of the reactants apart. It's negative where the saddle lies below the gas's level.", "eV": {"r²SCAN+rVV10": -1.25, "HSE06-D3(BJ)": -0.95, "rev-vdW-DF2": -1.52, "RPBE": -0.78, "ωB97M-V on a cluster": null}, "agreement": "The slab's 3 methods with dispersion agree on the sign, and span 0.57 eV, or 46% of r²SCAN+rVV10's value. RPBE, without dispersion, has the same sign as r²SCAN+rVV10.", "zero_point_term_to_add_eV": {"r²SCAN+rVV10": 0.0}}, {"quantity": "reverse barrier, for a part of the step", "definition": "The energy of the saddle less that of the path's end.", "eV": {"r²SCAN+rVV10": 0.16, "HSE06-D3(BJ)": 0.3, "rev-vdW-DF2": 0.08, "RPBE": 0.08, "ωB97M-V on a cluster": null}, "agreement": "The slab's 3 methods with dispersion span 0.22 eV, or 137% of r²SCAN+rVV10's value.", "zero_point_term_to_add_eV": {"r²SCAN+rVV10": -0.02}}, {"quantity": "adsorption energy", "definition": "The energy of the adsorbed complex less that of the reactants apart. It's negative where the gas binds, before it reacts. Only places near the reacting sites were searched.", "eV": {"r²SCAN+rVV10": -0.32, "HSE06-D3(BJ)": -0.23, "rev-vdW-DF2": -0.44, "RPBE": -0.14, "ωB97M-V on a cluster": -0.12}, "agreement": "The slab's 3 methods with dispersion agree on the sign, and span 0.21 eV, or 66% of r²SCAN+rVV10's value. RPBE, without dispersion, has the same sign as r²SCAN+rVV10.", "zero_point_term_to_add_eV": {"r²SCAN+rVV10": 0.01}}, {"quantity": "reaction energy", "definition": "The energy of the path's end less that of the reactants apart. It's negative where the step releases energy. The product is the minimum in which this path ends, and may not be the lowest.", "eV": {"r²SCAN+rVV10": -1.41, "HSE06-D3(BJ)": -1.26, "rev-vdW-DF2": -1.59, "RPBE": -0.86, "ωB97M-V on a cluster": null}, "agreement": "The slab's 3 methods with dispersion agree on the sign, and span 0.33 eV, or 23% of r²SCAN+rVV10's value. RPBE, without dispersion, has the same sign as r²SCAN+rVV10.", "zero_point_term_to_add_eV": {"r²SCAN+rVV10": 0.02}}], "notes": ["HSE06-D3(BJ)'s values, and those on a cluster that build on them, are less sure, since the program warned of the path's end (dispersion reference change).", "In HSE06-D3(BJ) the atoms' moments differ much from r²SCAN+rVV10's in the path's start.", "ωB97M-V on a cluster gave no energy for the path's start, the saddle and the path's end. A closed shell or a doublet on the cluster can't stand for the slab's spin."], "states": {"about": "All of these are r²SCAN+rVV10's, unless a key names another method. An atom's number is its place in the cell, and a bonded neighbour is any atom within about 1.3 times the sum of the covalent radii, which at a saddle can be a mere contact. Energies count from the surface before the step, with any arriving gas far away. An imaginary wavenumber is from DFT's curvature along a direction that the optimiser's model gave, so its size is a lower limit. Bader's charges are left out where their basins were doubtful, and on a slab with covalent bonds between like atoms, where their signs can mislead. Löwdin's are on another scale, and are too positive by the electrons that their orbitals miss, as their mean shows. Atoms' moments are Hirshfeld's. A slab's gap and edges are those of the whole thin slab at its k-points, surface states and underside included, so they aren't the material's own. Those points omit Γ, so they can overstate even the slab's gap, and serve only to compare states. The dipole is the whole cell's, and is positive where its positive end is on top.", "in_order": [{"state": "the surface before the step", "is": "a minimum", "bonded_neighbours_Å": {"Ge52": "Cl76 2.16, Ge44 2.44, Ge45 2.45, Si49 2.47"}, "loewdin_charges_e": {"Ge52": 0.29, "mean of all atoms": 0.04}, "gap_eV": {"r²SCAN+rVV10": 1.48, "HSE06-D3(BJ)": 1.89}, "band_edges_from_the_vacuum_eV": {"r²SCAN+rVV10": {"highest_filled": -6.31, "lowest_empty": -4.83}, "HSE06-D3(BJ)": {"highest_filled": -6.61, "lowest_empty": -4.71}}, "dipole_e_Å": -0.9}, {"state": "the arriving gas", "is": "an atom of Cl", "bonded_neighbours_Å": {"Cl81": "none"}, "loewdin_charges_e": {"Cl81": 0.01, "mean of all atoms": 0.01}, "moments_muB": {"molecule": 1.0, "Cl81": 1.0}}, {"state": "the adsorbed complex", "is": "a minimum off the path, the lowest that was found with the gas whole, which may lie at another site", "energy_eV": -0.32, "lengths_Å": {"Cl81–Cl76": 2.78, "Cl81–Cl77": 3.5}, "bonded_neighbours_Å": {"Cl76": "Ge52 2.18", "Cl77": "Si53 2.04", "Cl81": "none"}, "loewdin_charges_e": {"Cl76": -0.12, "Cl77": -0.14, "Cl81": -0.18, "mean of all atoms": 0.04}, "moments_muB": {"cell": 1.0, "Cl81": 0.76, "Cl76": 0.13}, "gap_eV": {"r²SCAN+rVV10": 0.25, "HSE06-D3(BJ)": 0.76}, "dipole_e_Å": -1.19}, {"state": "the path's start", "is": "a minimum", "energy_eV": -1.55, "lengths_Å": {"Ge52–Cl81": 3.41}, "bonded_neighbours_Å": {"Ge52": "Cl76 2.16, Ge45 2.45, Ge44 2.49, Si49 2.48", "Cl81": "Si51 2.12"}, "loewdin_charges_e": {"Ge52": 0.31, "Cl81": -0.23, "mean of all atoms": 0.04}, "gap_eV": {"r²SCAN+rVV10": 0.0, "HSE06-D3(BJ)": 0.42}, "dipole_e_Å": -0.98, "other_bonds_since_the_reactants": "Si51–Cl81 formed"}, {"state": "the saddle", "is": "a saddle", "energy_eV": -1.25, "lengths_Å": {"Ge52–Cl81": 2.54}, "imaginary_wavenumber_per_cm": 122, "bonded_neighbours_Å": {"Ge52": "Cl76 2.17, Cl81 2.54, Si49 2.48, Ge44 2.51, Ge45 2.64", "Cl81": "Ge52 2.54, Si51 2.60"}, "loewdin_charges_e": {"Ge52": 0.39, "Cl81": -0.29, "mean of all atoms": 0.04}, "gap_eV": {"r²SCAN+rVV10": 0.0, "HSE06-D3(BJ)": 0.0}, "dipole_e_Å": -1.02, "other_bonds_since_the_reactants": "Si51–Cl81 formed"}, {"state": "the path's end", "is": "a minimum", "energy_eV": -1.41, "lengths_Å": {"Ge52–Cl81": 2.24}, "bonded_neighbours_Å": {"Ge52": "Cl76 2.18, Cl81 2.24, Si49 2.48, Ge44 2.50, Ge45 2.99", "Cl81": "Ge52 2.24"}, "loewdin_charges_e": {"Ge52": 0.45, "Cl81": -0.25, "mean of all atoms": 0.04}, "moments_muB": {"cell": 1.0, "Ge45": 0.36}, "gap_eV": {"r²SCAN+rVV10": 0.31, "HSE06-D3(BJ)": 0.62}, "dipole_e_Å": -0.96}]}, "structures": {"about": "Positions in Å of the reacting groups and the atoms that hold them, with the vacuum along +z. The minima and saddles are r²SCAN+rVV10's. The slab is periodic in its plane, so two bonded atoms may be printed a cell apart.", "the path's start": "Ge44 6.83 1.38 13.98; Ge45 9.68 4.25 13.81; Si49 6.06 5.06 15.18; Si51 5.14 0.60 15.55; Ge52 7.84 3.33 15.14; Cl76 8.71 2.96 17.08; Cl81 5.57 1.86 17.20", "the saddle": "Ge44 6.86 1.38 13.97; Ge45 9.61 4.20 13.88; Si49 6.02 5.18 15.19; Si51 5.03 0.52 15.34; Ge52 7.64 3.31 15.39; Cl76 8.98 3.02 17.06; Cl81 5.79 2.45 16.91", "the path's end": "Ge44 6.84 1.43 14.00; Ge45 9.61 4.19 13.87; Si49 5.99 5.25 15.17; Si51 4.99 0.36 15.15; Ge52 7.39 3.25 15.63; Cl76 9.13 2.95 16.89; Cl81 5.90 2.73 17.22"}, "notes_on_the_results": {"doubts": ["In the path's start and the saddle the total moment doesn't fit the number of electrons, since levels are partly filled over the k-points. That is no true spin state of one reacting site.", "The single point of the path's end has a force of 0.30 eV/Å, where the run that made its structure had 0.02.", "The program warned of the electronic state or energy of the path's end (changed spin)."]}, "run_times": ["search for the step's paths with the learned potential PET-MAD and D3(BJ), 2 runs (81 atoms): 386 to 544 s each on 16 vCPUs (AMD EPYC).", "starts for a second search with the learned potential PET-MAD and D3(BJ), 2 runs (81 atoms): 136 to 138 s each on 8 vCPUs (AMD EPYC).", "searches for saddles and their ends with a learned potential, and not DFT, 2 runs (81 atoms): 31 to 73 s each on one shared H100.", "single points on a second search's paths with the learned potential PET-MAD and D3(BJ), 2 runs (81 atoms): 26 to 29 s each on 4 vCPUs (AMD EPYC, Intel Xeon).", "r²SCAN+rVV10 relaxation, with the learned potential PET-MAD choosing the steps, 8 runs (80 to 81 atoms): 54 to 2,695 s each on 16 vCPUs (AMD EPYC, AMD EPYC 9755, Intel Xeon).", "r²SCAN+rVV10 single point, with a search for lower electronic states, 11 runs (80 to 81 atoms): 100 to 638 s each on 16 vCPUs (AMD EPYC, AMD EPYC 9755, Intel Xeon, Intel Xeon 6975P-C).", "r²SCAN+rVV10 relaxation of a molecule in the DFT code, with the learned potential PET-MAD choosing the steps (1 atoms): 75 s on 8 vCPUs (AMD EPYC).", "r²SCAN+rVV10 single point of a molecule in the DFT code, with a search for lower electronic states (1 atoms): 127 s on 8 vCPUs (AMD EPYC).", "r²SCAN+rVV10 search for saddles and their ends in the DFT code, with the learned potential PET-MAD choosing the steps, 3 runs (81 atoms): 2,236 to 9,762 s each on 16 vCPUs (AMD EPYC, Intel Xeon).", "search for the lowest product with the learned potential PET-MAD and D3(BJ) (81 atoms): 123 s on 16 vCPUs (Intel Xeon).", "rev-vdW-DF2 single point of a molecule in the DFT code, with a search for lower electronic states (1 atoms): 102 s on 8 vCPUs (AMD EPYC).", "RPBE single point of a molecule in the DFT code, with a search for lower electronic states (1 atoms): 35 s on 8 vCPUs (AMD EPYC).", "HSE06-D3(BJ) single point of a molecule in the DFT code, with a search for lower electronic states (1 atoms): 33 s on 8 vCPUs (AMD EPYC).", "rev-vdW-DF2 single point, with a search for lower electronic states, 3 runs (80 to 81 atoms): 73 to 259 s each on 16 vCPUs (AMD EPYC, AMD EPYC 9755).", "RPBE single point, with a search for lower electronic states, 3 runs (80 to 81 atoms): 45 to 168 s each on 16 vCPUs (AMD EPYC, AMD EPYC 9755).", "HSE06-D3(BJ) single point, with a search for lower electronic states (80 atoms): 18 s on one H200.", "HSE06-D3(BJ) single point, with a search for lower electronic states, 2 runs (81 atoms): 25 to 30 s each on one H100.", "r²SCAN+rVV10 force constants by finite differences in the DFT code, 8 runs (80 to 81 atoms): 757 to 2,813 s each on 16 vCPUs (AMD EPYC 9755, Intel Xeon 6975P-C).", "r²SCAN+rVV10 force constants by finite differences in the DFT code (1 atoms): 80 s on 8 vCPUs (AMD EPYC).", "rev-vdW-DF2 single points on 3 structures in the DFT code, with a search for lower electronic states (81 atoms): 250 s on 16 vCPUs (AMD EPYC).", "RPBE single points on 3 structures in the DFT code, with a search for lower electronic states (81 atoms): 448 s on 16 vCPUs (Intel Xeon).", "HSE06-D3(BJ) single points on 3 structures in the DFT code, with a search for lower electronic states (81 atoms): 82 s on one H100.", "single points of a molecule or a capped cluster in HSE06-D3(BJ), ωB97M-V, r²SCAN+rVV10, in a triple-zeta basis, in the DFT code, 2 runs (1 to 25 atoms): 4 to 60 s each on 8 vCPUs (AMD EPYC, AMD EPYC 9755).", "single points of a molecule or a capped cluster in HSE06-D3(BJ), ωB97M-V, r²SCAN+rVV10, in a triple-zeta basis, in the DFT code (26 atoms): 181 s on 16 vCPUs (AMD EPYC 9755).", "search for open lines to the bond with the learned potential PET-MAD and D3(BJ) (81 atoms): 604 s on 16 vCPUs (AMD EPYC).", "r²SCAN+rVV10 search for a direct attack in the DFT code, with the learned potential PET-MAD choosing the steps, 5 runs (81 atoms): 1,689 to 2,840 s each on 16 vCPUs (AMD EPYC, Intel Xeon).", "search for an intact product with the learned potential PET-MAD and D3(BJ) (81 atoms): 269 s on 16 vCPUs (AMD EPYC)."]}